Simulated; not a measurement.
{"formula": "Ag3Sn", "space_group": "Fm-3m", "property": "surface energy and work function", "of": {"face": "(1 1 1)", "termination": "half a plane of Ag, with Ag at 0.97 Å and Sn at 1.94 Å beneath it as cut"}, "method": {"name": "r²SCAN on a slab", "program": "dft", "known_error": "In our r²SCAN tests, work functions were 0.2 eV too low on average and up to 0.7 (37 faces of 16 crystals), and five elements' mean surface energies within 21% of measurement; compounds' are untested."}, "notes": ["The surface stress is rough: in our test on one face of a metal, it went from 0.8 to 1.9 N/m with the mesh and the thickness.", "The cut leaves half of one plane on each side, and a face that ends in a whole plane can have very different values.", "The cut breaks 35.8 Ag–Ag (2.91 to 3.36 Å) and 25.5 Ag–Sn (2.91 to 3.36 Å) bonds per nm², for the two new faces together.", "The slab is bare and stoichiometric. A learned potential (PET-OMat) chose its cut and starting positions, from which r²SCAN relaxed it, with its middle held. A reconstruction may have been missed, and no other thickness was tried.", "The values leave out spin–orbit coupling.", "The remaining notes are on the crystal's structure and ground state.", "r²SCAN puts grey tin, the reference for Sn, about 0.1 eV per atom too far below white tin, the metal (against the real difference in Mehl et al., arXiv:2010.07168). So a metal's formation energy can be about 0.1 eV too high for each Sn atom, as our fit to measured intermetallics also finds, with a wide scatter. That changes its energy above the hull only where elemental Sn is a competing phase."], "caution": "Some of these results are doubtful; see the notes after them.", "structure": {"cell": {"a": 6.723}, "sites": [["Ag", "4a", 0, 0, 0], ["Ag", "8c", 0.25, 0.25, 0.25], ["Sn", "4b", 0.5, 0.5, 0.5]], "relaxed_in": "r²SCAN", "starting_structure": "a calculated one from the Alexandria database", "slab": {"atoms": 32, "thickness_A": 15.5, "surface_cell": {"a": 4.75, "b": 8.23, "gamma": 90.0}}}, "values": {"surface_energy_J_per_m2": 0.75, "work_function_eV": 4.21, "tensile_surface_stress_averaged_over_directions_N_per_m": 0.3, "outer_atoms_move_out_from_slab_middle_A": {"Ag": -0.49}}, "ground_state": {"method": "r²SCAN", "program": "dft", "energy_above_hull_meV_per_atom": 55, "magnetic_order": "none"}, "notes_on_the_results": {"notes": ["Relaxing moves Ag atoms by up to 1.0 Å, so the values are of a face that has rearranged, and may no longer end as it was cut.", "Relaxed in a learned potential, the crystal itself gains a little by distorting, which may have lowered this surface energy by up to 0.05 J/m².", "Another cut of this face gives 0.9 J/m², as the mean of its two sides.", "Another cut of this face gives 0.83 J/m².", "The remaining notes are on the crystal's structure and ground state.", "Another structure of this formula, one built by analogy in space group Cmcm, lies 37 meV per atom below the crystal.", "Another structure of this formula, a measured one (COD 9011118) in space group Pmmn, lies 35 meV per atom below the crystal."]}, "run_times": {"this_property": ["The learned potential PET-OMat, first guess at the structure, which DFT may not use (4 atoms): 7 s on 4 vCPUs (AMD EPYC).", "The learned potential PET-OMat, screening and relaxations of candidate slabs, 3 runs (at most 112 atoms): from 38 s (1 face) to 69 s (8 faces) on 16 vCPUs, summing to 2.7 min.", "r²SCAN relaxation in a fixed cell, 5 runs (cell with vacuum, 4 steps): from 16 s (16 atoms, 64 k-points) to 54 s (40 atoms, 32 k-points) on 16 vCPUs (AMD EPYC), summing to 3.3 min.", "r²SCAN single point, 7 runs: from 18 s (16 atoms, 144 k-points, cell with vacuum) to 76 s (40 atoms, 72 k-points, cell with vacuum) on 16 vCPUs (AMD EPYC), summing to 5.6 min.", "r²SCAN single point, 2 runs (4 atoms): 26 s (2,448 k-points) and 70 s (3,024 k-points) on 4 vCPUs (AMD EPYC).", "Together these used 3.2 vCPU-hours.", "These runs were for 5 cuts of its faces together."]}}